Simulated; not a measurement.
{"formula": "Mg2Ge", "space_group": "Fm-3m", "property": "barrier to an ion's migration", "of": {"ion": "Mg", "charge": 2, "mechanism": "vacancy", "path": "the easiest"}, "method": {"name": "HSE06 in a supercell, on paths from nudged elastic bands in the learned potential PET-MAD", "program": "The DFT code, with UPET 0.3.1 and ASE 3.30 for the paths", "known_error": "In our tests on 21 barriers of charged defects in insulators, nearly all of them vacancies, HSE06 missed the measured one by 0.16 eV on average and was too low in 17, where r²SCAN missed by 0.13 eV."}, "notes": ["The barrier is the least energy, above the lowest form of one isolated vacancy, at which the hops that were found join into an endless path. The energy to make the vacancy, its binding to other defects, and zero-point motion are left out.", "The supercell has 48 atoms and repeats every 11.0 Å, with the crystal's lattice held. The vacancy is made by removing Mg²⁺, against a uniform background charge, so no polaron goes with it. The lattice is r²SCAN's, and HSE06's own could give another barrier. The potential has no notion of charge, so its own energies may be those of another charge.", "The potential's own values, the neighbours at the saddle and the size corrections come from structures that the learned potential PET-MAD relaxed and DFT didn't. The potential was trained on r²SCAN, and has no notion of charge.", "Each energy has its own size correction, for the strain between the defect and its periodic copies, which the potential finds in a cell of 192 atoms. By a sum over point charges, the charge's interaction with its copies makes the barrier too high by about 0.6 eV divided by the static permittivity, which wasn't calculated.", "HSE06 samples the supercell's whole zone with a mesh of 8 k-points.", "Fixed settings of the search for hops, unless a run says otherwise: BFGS relaxes the defect's forms to 0.015 eV/Å or for 150 steps, whichever comes first. A band starts with 5 to 9 images between its ends, and has springs of 1 eV/Å² and the improved tangent. FIRE moves it to 0.3 eV/Å or for 25 steps, and then, with its top image climbing and looser limits for the others, to 0.04 eV/Å or for 80 steps. A band that passes a resting place is split there. A top image that hasn't settled is then moved on its own, by BFGS. A hop is given up if its ends relax to other places, if over 0.12 eV/Å is left on its top image, or if an atom jumps over 2.2 Å between images. In a larger cell BFGS relaxes each form and saddle to 0.01 eV/Å or for 110 steps, with a saddle kept from moving along its band. Any band still running 120 minutes into the search is stopped, and so is any relaxation at 180 minutes.", "Fixed settings of DFT's correction of a hop: it takes up to 10 quasi-Newton steps, which start from the potential's force constants and move no atom over 0.2 Å. They end once the next is predicted to change the energy by under 0.02 eV, or 0.06 after the last that is allowed, and that change is added. A saddle whose first forces reach 0.15 eV/Å (rms) is also tested by a step off it, if any step is left. HSE06 takes its own such steps after the semilocal functional's, from that one's geometry and force constants wherever it has settled the cell."], "caution": "Some of these results are doubtful; see the notes after them.", "values": {"barrier_eV": 0.48, "path_crosses_the_crystal": "in all three directions", "hops_calculated_in_DFT": [{"between": "two Mg sites", "length_Å": 3.18, "direction": "along ⟨100⟩", "saddle_above_the_lowest_form_eV": 0.48}], "neighbours_of_the_moving_ion": {"at_the_limiting_saddle": "2 Ge at 2.51 Å and 8 Mg at 3.48 Å", "nearest_other_atom_there": "Ge at 3.88 Å", "nearest_Ge_there_had_they_not_moved": "2.25 Å", "nearest_Ge_when_it_is_on_its_lattice_site": "4 at 2.76 Å"}, "size_correction_in_the_barrier_eV": -0.05, "by_the_learned_potential_alone": {"barrier_eV": 0.46, "energies_along_the_limiting_hop_without_size_correction_eV": [0.0, 0.13, 0.38, 0.51, 0.41, 0.16, 0.0], "limiting_hop_bows_by_Å": 0.0}}, "structure": {"cell": {"a": 6.367}, "sites": [["Mg", "8c", 0.25, 0.25, 0.25], ["Ge", "4a", 0, 0, 0]], "relaxed_in": "r²SCAN", "starting_structure": "a measured one from the Crystallography Open Database"}, "ground_state": {"method": "r²SCAN", "program": "dft", "energy_above_hull_meV_per_atom": 0, "magnetic_order": "none"}, "notes_on_the_results": {"notes": ["For the vacancy and the saddle, DFT's energy is that of a structure which the potential relaxed and DFT didn't, since DFT's forces on it were already small.", "For comparison, r²SCAN by the DFT code puts the limiting saddle 0.51 eV above the same form of the vacancy, with the same correction for the cell's size, where HSE06 has 0.48. The semilocal functional's forces were already small for the vacancy and the saddle, which it left as the potential had relaxed them.", "On the vacancy and the saddle as the potential had relaxed them, HSE06 found forces of 0.03 and 0.03 eV/Å (rms), so small that the gain from relaxing was only estimated.", "In the supercell the potential has 0.51 eV for the saddle that limits its own easiest path, and on the same structures, with no atom moved, a second potential, PET-OMat, has 0.46 eV.", "The search follows a limited number of forms and hops, and can miss a lower path. Of 2 candidate hops, 1 was followed to a saddle.", "The remaining notes are on the crystal's structure and ground state.", "In r²SCAN, a gap as narrow as this crystal's is often half the real one, or less."]}, "run_times": {"this_property": ["HSE06 single point, 3 runs: from 6 s (3 atoms, 5×5×5 k-mesh) to 80 s (47 atoms, 2×2×2 k-mesh, charged cell) on 16 vCPUs (AMD EPYC), summing to 2.6 min.", "r²SCAN single point, 3 runs: from 4 s (3 atoms, 5×5×5 k-mesh) to 41 s (47 atoms, 2×2×2 k-mesh, charged cell) on 4 vCPUs (AMD EPYC), summing to 77 s.", "The learned potential PET-MAD, relaxations and nudged elastic bands for a vacancy's hops (47 atoms, at least 1 path, minima and saddles relaxed again with 191 atoms): 35 s on 16 vCPUs (AMD EPYC).", "The learned potential PET-MAD, finite-difference Hessian to precondition DFT's steps, 2 runs (47 atoms): 28 to 29 s each on 4 vCPUs (Intel Xeon).", "Together these used 59 vCPU-minutes."]}}